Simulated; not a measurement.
{"formula": "Mg6IrPd5", "space_group": "Cmmm", "property": "optical response and colour of a metal", "method": {"name": "r²SCAN", "program": "dft", "known_error": "In our tests on 21 metals, its reflectance near 633 nm missed the measured one by 4 percentage points in the median, but by 19 to 28 in copper, TiN and AuAl₂, and in an earlier test by 38 in VN."}, "notes": ["The spectrum is that of independent particles, without local fields or spin–orbit coupling. The free electrons' damping isn't calculated, but taken as 0.1 eV. The transitions between bands are smeared by 0.1 eV, and their lifetimes, which would smooth peaks and dips, are left out.", "A reflectance is a flat surface's at normal incidence, and the colour is that of its mirror reflection in daylight. They and ε are means over polarisations. The film is free-standing and has that mean ε, and the sunlight is AM1.5G. The sphere is far smaller than the wavelength, and a value for a range is a mean over photon energy.", "The lowest plasmon is taken as the first energy at which ε₁ rises through zero with an ε₂ under 2, or under 5 if that zero is sharp. The strongest peak of energy loss can lie far higher. Over 8 eV ε₁ often grazes zero, so the plasmon can be many eV wide, and another zero could have counted. Its energy hasn't been tested against measurement."], "values": {"unscreened_plasma_energy_of_free_electrons_eV": 5.56, "least_unscreened_plasma_energy_over_polarisations_eV": 5.27, "polarisation_of_plasmon_and_onset": "none, as they are those of the mean ε", "lowest_plasmon_eV": 14.94, "interband_onset_eV": null, "reflectance_percent": {"450 nm": 56, "550 nm": 62, "633 nm": 64, "650 nm": 64}, "permittivity_at_633_nm": {"ε1": -9.3, "ε2": 15}, "interband_ε2": {"0.5 eV": 70, "0.75 eV": 34, "1 eV": 22, "1.25 eV": 17, "1.5 eV": 15, "2 eV": 14, "3 eV": 7.5, "5 eV": 4.5}, "plasmonic_quality_−ε1/ε2_at_633_nm": 0.63, "colour_CIELAB": {"L*": 83, "a*": -1, "b*": 5, "C*": 5}, "sunlight_absorbed_by_an_opaque_piece_percent": 31, "daylight_through_a_10_nm_film_percent": 32, "width_of_hyperbolic_range_eV": 0.0, "absorption_of_a_small_sphere_in_water_um2_per_um3": {"400 to 700 nm": 25, "700 to 1350 nm": 5.2}, "mean_interband_ε2_from_800_to_2500_nm": 27}, "structure": {"cell": {"a": 4.439, "b": 13.31, "c": 6.275}, "sites": [["Mg", "4k", 0, 0, 0.2454], ["Mg", "8n", 0, 0.3355, 0.2472], ["Ir", "2b", 0.5, 0, 0], ["Pd", "2c", 0.5, 0, 0.5], ["Pd", "4i", 0, 0.1675, 0], ["Pd", "4j", 0, 0.1689, 0.5]], "relaxed_in": "r²SCAN", "starting_structure": "a calculated one from the Alexandria database"}, "ground_state": {"method": "r²SCAN", "program": "dft", "energy_above_hull_meV_per_atom": 0, "magnetic_order": "none"}, "notes_on_the_results": {"notes": ["The free electrons' plasma energy is 5.56 eV (5.8 along a, 5.6 along b and 5.3 along c). The mean ε₁ first rises through zero at 6.81 eV, but with an ε₂ of 2.4 that is too damped to count as a plasmon. With such a loss a zero counts only if its width is under a fifth of its energy, and this one's width is 6.04 eV. The lowest zero that is sharp, or has little loss, is the plasmon at 14.94 eV.", "The mean ε₂ of the transitions between bands is already over 1 at 0.3 eV, the lowest energy that is looked at, so no onset is given. A clear window, in which it stays under 1 just above the plasmon, is looked for only where the plasmon lies under 5 eV.", "At 633 nm, depending on the polarisation, it reflects 64% along a, 66% along b and 63% along c, a contrast of 3 points.", "The absorption of a small sphere of it in water has no strong, clear peak between 0.5 and 5 eV, but rises to 105 μm² per μm³ by 5 eV. The sphere's plasmon needs ε₁ near −3.5 and a small ε₂.", "From 6.69 eV to 6.92 eV, ε₁ is negative for one polarisation and positive for another. But to count as hyperbolic it has to be larger in size than ε₂ in both, and no such range is 0.05 eV wide. Within that stretch it comes nearest at 6.79 eV, where ε is −0.04 + 2.4i along a, 0.09 + 2.4i along b and −0.09 + 2.5i along c."]}, "run_times": {"this_property": ["r²SCAN single point with independent-particle optics (12 atoms, 320 k-points, 80-point k-mesh for the optics, 172 bands, k·p interpolation between the k-points): 2.1 min on 4 vCPUs (AMD EPYC)."]}}